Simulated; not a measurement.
{"formula": "Ti3Ir", "space_group": "Pm-3n", "property": "relaxed structure and ground state", "method": {"name": "r²SCANh", "program": "dft", "in_general": "The crystal is relaxed with density functional theory in a plane-wave PAW code, using r²SCANh, a hybrid of r²SCAN with a tenth of exact exchange, with spin. DFT starts from a learned potential's guess (PET-MAD or PET-OMat) where that lies near the starting structure, and from the starting structure too where the guess goes far. A few collinear magnetic orders are tried wherever a moment survives, and the relaxation keeps the starting symmetry unless such an order lowers it. All this is at 0 K, for perfectly ordered crystals, without zero-point energy, spin–orbit coupling, a Hubbard U or long-range dispersion forces. Here r²SCAN relaxes each crystal first and searches its magnetic orders. r²SCANh then relaxes it again on a coarser k-mesh, and its energy is corrected to the usual mesh by the change that r²SCAN shows between the two. That leaves an error of about 2 meV per atom in an insulator, and up to 20 in a metal. Where both functionals give a crystal no moments and a gap of over 0.15 eV, and r²SCAN shows that the coarser mesh displaces its structure, that is corrected in the same way.", "caveats": ["In a magnetic alloy or element, r²SCANh has several states of the d orbitals, and one of lower symmetry may lie below this one. In our tests in HSE06 one did in four of eight such metals, by 0.04 to 0.21 eV per atom."]}, "notes": ["r²SCANh began from r²SCAN's result, and ran on a coarser k-mesh. Its energy is corrected to the usual mesh by the change that r²SCAN shows between the two, which in a metal leaves it uncertain by 5 to 20 meV per atom."], "values": {"volume_Å3_per_atom": 15.58, "density_g_per_cm3": 8.95, "formation_energy_eV_per_atom": -0.635, "band_gap_eV": 0.0, "magnetic_order": "ferromagnetic", "net_spin_moment_μB_per_formula_unit": 1.26, "largest_atomic_spin_moment_μB": 0.33}, "structure": {"cell": {"a": 4.996}, "sites": [["Ti", "6c", 0.25, 0, 0.5], ["Ir", "2a", 0, 0, 0]], "relaxed_in": "r²SCANh", "starting_structure": "a measured one from the Crystallography Open Database", "before_relaxation": {"space_group": "Pm-3n", "cell": {"a": 5.009}, "sites": [["Ti", "6c", 0.25, 0, 0.5], ["Ir", "2a", 0, 0, 0]]}}, "measured": ["Measured at an unlisted temperature: a = 5.009 Å (Eremenko et al., Soviet Powder Metallurgy and Metal Ceramics 5, 487, 1966; COD 1537950). The relaxed volume is 0.8% smaller."], "notes_on_the_results": {"notes": ["Relaxed Ti₃Ir: space group Pm-3n, 8 atoms in the primitive cell, 15.58 Å³ per atom, 8.95 g/cm³", "Neighbours: Ti has 10 Ti (2 at 2.50 and 8 at 3.06 Å) and 4 Ir at 2.79 Å. Ir has 12 Ti at 2.79 Å [icosahedron].", "Formation energy: −0.635 eV per atom, from ω-Ti (space group P6/mmm, ferrimagnetic in the lowest state that our search found in r²SCANh, unlike the real metal; r²SCANh puts this form 41 meV per atom lower than hcp Ti) and fcc Ir (space group Fm-3m).", "Magnetism: ferromagnetic, with a net moment of 1.26 μB per formula unit (μ₀M = 0.236 T). The moments within atomic spheres, whose radii are about 0.4 of each atom's shortest bond and so grow with it, are Ti 0.33, Ir −0.07 μB. r²SCAN puts a state with other moments lower, but this is the lowest that r²SCANh reached. In r²SCAN itself, the best order with opposed spins lies 4.1 meV per Ti below parallel spins.", "A second start, with a U on the open shells, didn't converge in at least one of the states that were compared. So a lower state may have been missed, which can lie 0.2 eV per atom below this one. In a magnetic alloy or element, r²SCANh has several states of the d orbitals, and one of lower symmetry may lie below this one. In our tests in HSE06 one did in four of eight such metals, by 0.04 to 0.21 eV per atom.", "r²SCAN had relaxed the crystal to 15.66 Å³ per atom.", "Band gap (r²SCANh): none, so it is a metal."]}, "run_times": {"this_calculation": ["r²SCAN single point, 10 runs (8 atoms): from 3 s (256 k-points, light settings) to 19 s (686 k-points, spin-polarised) on 4 vCPUs (AMD EPYC), summing to 90 s.", "r²SCAN single point (16 atoms, 128 k-points, spin-polarised, light settings): 9 s on 16 vCPUs (AMD EPYC).", "r²SCAN relaxation (8 atoms, 500 k-points, spin-polarised, 4 steps): 6 s on 16 vCPUs (AMD EPYC).", "r²SCAN single point, 6 runs (spin-polarised, light settings): from 35 s (8 atoms, 256 k-points) to 69 s (16 atoms, 128 k-points) on 4 vCPUs (AMD EPYC), summing to 4.9 min.", "r²SCAN single point (16 atoms, 128 k-points, spin-polarised, light settings): 16 s on 16 vCPUs (AMD EPYC).", "r²SCANh single point, 3 runs (8 atoms, 5×5×5 k-mesh, spin-polarised): 51 s to 3.3 min each on 16 vCPUs, summing to 7.1 min.", "r²SCANh single point, with its SCF unconverged, 2 runs (8 atoms, 5×5×5 k-mesh, spin-polarised): 28 to 54 s each on 16 vCPUs (AMD EPYC).", "r²SCANh relaxation, 2 runs (8 atoms, 5×5×5 k-mesh, spin-polarised): 99 s (4 steps) and 3.9 min (5 steps) on 16 vCPUs (AMD EPYC).", "Together these used 4.3 vCPU-hours."]}}